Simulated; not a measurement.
{"formula": "MnTh2Se5", "space_group": "C2/c", "property": "relaxed structure and formation energy", "method": {"name": "r²SCAN+rVV10", "program": "our DFT code"}, "notes": ["A learned potential took the relaxation's first steps, and DFT finished it. No distortion of lower symmetry was looked for, except any that an order of spins or orbitals brings, so the crystal may be unstable against one.", "The values with spin–orbit coupling rest on a further run, with no atom moved and the spins started along c. All the others leave it out. In our tests on ThN and ThTe, the coupling raised the formation energy by 0.01 eV per atom in our DFT code, but by 0.06 and 0.03 in VASP.", "The hull is built from a list of measured and predicted phases of these elements, in the same method. Most of those were relaxed by a learned potential and then loosely by DFT, which in a few left the potential's cell as it was.", "In our tests the cohesive energies of 22 transition metals missed by 0.4 eV per atom on average, and a compound carries its elements' errors in proportion.", "In our tests the cohesive energies of Th to Cm missed by up to 1 eV per atom.", "A label such as Se1 counts that element's sites, in the structure's order.", "The formation energy is relative to antiferromagnetic δ-Mn (lower in r²SCAN+rVV10 than its usual form), fcc Th and trigonal Se.", "Our list of phases has no other structure of this formula, so none was compared.", "Thorium has no stable isotope, so this crystal is radioactive.", "Without a U, the gap in r²SCAN+rVV10 of a compound with moments on an open d shell can be several times too narrow.", "r²SCAN+rVV10 can choose the wrong magnetic order, or give one to a crystal that really has none."], "structure": {"cell": {"a": 15.727, "b": 6.733, "c": 7.546, "beta": 96.25}, "sites": [["Mn", "4c", 0.25, 0.25, 0], ["Th", "8f", 0.1041, 0.2224, 0.578], ["Se", "4e", 0, 0.0783, 0.25], ["Se", "8f", 0.0881, 0.3774, 0.9296], ["Se", "8f", 0.22, 0.0806, 0.3131]], "relaxed_in": "r²SCAN+rVV10", "before_relaxation": {"source": "a calculated one from the Alexandria database", "space_group": "C2/c", "cell": {"a": 15.781, "b": 6.789, "c": 7.59, "beta": 96.38}, "sites": [["Mn", "4c", 0.25, 0.25, 0], ["Th", "8f", 0.1042, 0.2218, 0.5801], ["Se", "4e", 0, 0.0782, 0.25], ["Se", "8f", 0.088, 0.3787, 0.9299], ["Se", "8f", 0.22, 0.0797, 0.3149]]}}, "values": {"formation_energy_eV_per_atom": -1.766, "energy_above_hull_meV_per_atom": 0, "cohesive_energy_eV_per_atom": 5.48, "band_gap_eV": 1.33, "gap_is_direct": false, "least_direct_gap_eV": 1.54, "density_g_per_cm3": 7.64, "volume_Å3_per_atom": 24.82, "magnetic_order": "antiferromagnetic", "kind_of_order_is_decided_in_this_method": true, "net_moment_μB_per_formula_unit": 0.0, "formation_energy_with_spin_orbit_eV_per_atom": -1.763, "band_gap_with_spin_orbit_eV": 1.3, "dimensions_of_bonding": 3, "is_polar": false, "nearest_neighbours_Å": {"Mn–Se": 2.65, "Th–Se": 2.89}, "neighbours": {"Mn": "6 Se (2 at 2.65, 2 at 2.68 and 2 at 2.71 Å) [MnSe₆ octahedron, angles 86 to 94°]", "Th": "8 Se at 2.89 to 3.19 Å", "Se1": "4 Th (2 at 2.98 and 2 at 2.99 Å)", "Se2": "1 Mn at 2.68 Å and 3 Th (1 at 2.89, 1 at 2.92 and 1 at 3.19 Å)", "Se3": "2 Mn at 2.65 and 2.71 Å (141° apart) and 3 Th (1 at 3.00, 1 at 3.10 and 1 at 3.15 Å)"}, "shortest_distances_of_other_pairs_Å": {"Mn–Th": 3.72}, "lowest_mixture_of_other_formulas": [{"formula": "MnThSe3", "space_group": "Cmcm", "share_of_atoms": 0.625, "formation_energy_eV_per_atom": -1.594, "structure_is_from": "the Materials Project"}, {"formula": "ThSe2", "space_group": "Pnma", "share_of_atoms": 0.375, "formation_energy_eV_per_atom": -2.036, "structure_is_from": "the Materials Project"}], "energy_above_that_mixture_meV_per_atom": -6}, "notes_on_the_results": {"notes": ["Through its 6 Se, Mn shares faces with 2 Th, edges with 4 Th, and corners with 4 Mn (Mn–Se–Mn 141°) and 4 Th. Through its 8 Se, Th shares faces with 1 Mn and 1 Th, edges with 2 Mn and 5 Th, and corners with 2 Mn and 5 Th.", "The relaxed crystal is itself among the listed phases, one from Alexandria.", "The band gap is indirect, from the zone-boundary point k = (1, 0, −0.5) to the zone-boundary point k = (0.5, 0.5, 0). The least direct gap lies at the zone-boundary point k = (0.5, 0.5, 0). Here k is in the reciprocal axes of the conventional cell."], "on_the_method": {"known_error": "On compounds with a large volume per atom in our tests, it missed measured formation enthalpies by 0.06 eV per atom and volumes by 1.7% on average. Its competing phases and elements may have used any of our builds. Put on one zero, their energies agreed within 0.13 meV per atom in nine of ten, but about one magnetic run in fifty ended in another state."}}, "run_times": {"relaxation_and_ground_state": ["The learned potential PET-OMat, first guess at the structure, which DFT may not use (16 atoms): 6 s on 4 vCPUs (AMD EPYC).", "Our DFT code, r²SCAN+rVV10 single point, 14 runs (spin-polarised): from 10 s (16 atoms, 48 k-points, light settings) to 45 s (32 atoms, 24 k-points, light settings) on 16 vCPUs (Intel Xeon), summing to 6.0 min.", "Our DFT code, r²SCAN+rVV10 relaxation, 2 runs (16 atoms, spin-polarised): 33 s (30 k-points, 4 steps) and 49 s (50 k-points, 6 steps) on 16 vCPUs (Intel Xeon).", "Our DFT code, r²SCAN+rVV10 single point with band energies, 3 runs (16 atoms, spin-polarised): from 13 s (18 k-points, bands at 16 k-points) to 1.9 min (100 k-points, bands at 121 k-points) on 16 vCPUs (Intel Xeon), summing to 3.3 min.", "Our DFT code, r²SCAN+rVV10+SOC single point with band energies (16 atoms, 18 k-points, bands at 16 k-points): 46 s on 16 vCPUs (Intel Xeon).", "Together these used 3.1 vCPU-hours."]}}